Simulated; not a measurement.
{"formula": "Sr2NBr", "space_group": "R-3m", "property": "phonon spectrum", "method": {"name": "harmonic phonons by finite displacements in r²SCAN", "program": "The DFT code for the forces and phonopy 4.13 for the interpolation, with our own scripts for the force constants and sums", "known_error": "In our tests of r²SCAN on insulators without moments, the highest optical frequency at Γ, without any longitudinal shift, was typically 1.3% from the measured one (91 crystals) and the entropy at 298 K 1.2% (62), with nine in ten within about 6 and 4%, but one soft polar mode was 30% too low."}, "notes": ["The force constants are from frozen waves at 8 distinct wavevectors, on a superlattice that is at least 15 Å across.", "The LO–TO splitting is from Born charges and ε∞ found by perturbation theory with r²SCAN.", "The optical frequencies at Γ are without the shift of the longitudinal modes.", "The sums over the modes are given whether or not the crystal survives to each temperature, and leave out anharmonicity and thermal expansion.", "An instability between the calculated wavevectors could be missed, as could a weak one to a uniform strain.", "The Debye temperature is that of a Debye spectrum with the same mean frequency, and can lie far from the usual one, which rests on the sound waves.", "The dispersion's lines are in the reciprocal axes of the conventional cell, and run from Γ up to the wave that doubles the primitive cell. A point with * is interpolated, which is least sure for the lowest branches, and can make a real mode imaginary. At ζ = 0 the longitudinal modes have their shift for that direction.", "Wavevectors q are in the reciprocal axes of the conventional cell.", "The remaining notes are on the crystal's structure and ground state.", "The gap in r²SCAN is typically 20 to 30% too narrow, by our tests."], "values": {"has_imaginary_modes": false, "highest_frequency_cm-1": 439, "optical_frequencies_at_gamma_cm-1": [81, 81, 107, 107, 124, 199, 245, 245, 378], "highest_longitudinal_frequency_at_gamma_cm-1": 439, "frequencies_at_zone_boundary_cm-1": {"q = (0, 0, 3/2)": [45, 45, 64, 64, 87, 108, 110, 110, 209, 246, 246, 439], "q = (1/2, 0, 1/2)": [76, 100, 103, 105, 119, 125, 128, 163, 185, 249, 266, 411], "q = (0, 1/2, 1)": [80, 90, 97, 108, 117, 121, 128, 164, 194, 249, 264, 406]}, "dispersion_cm-1": {"(ζ, 0, 0)": {"ζ = 0": [0, 0, 0, 81, 91, 107, 107, 124, 199, 245, 378, 406], "ζ = 3/8*": [73, 90, 97, 105, 111, 118, 132, 160, 178, 249, 289, 412], "ζ = 3/4": [59, 59, 87, 96, 106, 115, 119, 146, 174, 248, 350, 389], "ζ = 9/8*": [51, 52, 70, 74, 85, 109, 111, 128, 188, 247, 326, 412], "ζ = 3/2": [80, 90, 97, 108, 117, 121, 128, 164, 194, 249, 264, 406]}, "(ζ, ζ, 0)": {"ζ = 0": [0, 0, 0, 81, 91, 107, 107, 124, 199, 245, 378, 406], "ζ = 1/6*": [63, 75, 95, 95, 110, 118, 130, 146, 173, 255, 327, 405], "ζ = 1/4": [85, 102, 102, 104, 115, 122, 148, 157, 171, 263, 307, 387], "ζ = 1/3*": [94, 97, 102, 116, 119, 122, 160, 163, 165, 250, 350, 350], "ζ = 1/2": [80, 90, 97, 108, 117, 121, 128, 164, 194, 249, 264, 406]}, "(0, 0, ζ)": {"ζ = 0": [0, 0, 0, 81, 81, 107, 107, 153, 199, 245, 245, 439], "ζ = 3/8*": [14, 14, 26, 80, 80, 107, 107, 148, 201, 245, 245, 439], "ζ = 3/4*": [28, 28, 51, 75, 75, 108, 108, 136, 205, 246, 246, 439], "ζ = 9/8*": [39, 39, 68, 68, 74, 109, 109, 120, 208, 246, 246, 439], "ζ = 3/2": [45, 45, 64, 64, 87, 108, 110, 110, 209, 246, 246, 439]}}, "density_of_states": {"bin_width_cm-1": 25, "percent_of_modes": [0, 2, 6, 19, 25, 8, 10, 5, 0, 3, 7, 2, 3, 2, 1, 4, 4, 0]}, "mean_frequency_cm-1": 166, "mean_frequency_by_element_cm-1": {"Sr": 128, "N": 313, "Br": 97}, "debye_temperature_of_the_mean_frequency_K": 319, "widest_gap_cm-1": 36, "branch_groups": [{"branches": 9, "range_cm-1": [0, 209], "kinetic_energy_percent": {"Sr": 65, "Br": 33}}, {"branches": 3, "range_cm-1": [245, 439], "kinetic_energy_percent": {"N": 96}}], "zero_point_energy_meV_per_atom": 30.9, "vibrational_free_energy_meV_per_atom": {"50 K": 30, "100 K": 26, "200 K": 5, "298 K": -26, "600 K": -166, "1000 K": -409}, "vibrational_entropy_J_per_K_mol_atoms": {"50 K": 4.1, "100 K": 12.8, "200 K": 26.2, "298 K": 35.2, "600 K": 52.0, "1000 K": 64.6}, "isochoric_heat_capacity_J_per_K_mol_atoms": {"50 K": 8.6, "100 K": 16.3, "200 K": 21.7, "298 K": 23.3, "600 K": 24.5, "1000 K": 24.8}, "isochoric_specific_heat_at_298_K_J_per_g_K": 0.346, "mean_on_site_force_constant_N_per_m": {"Sr": 96, "N": 85, "Br": 46}, "rms_displacement_along_one_axis_at_298_K_Å": {"Sr": 0.091, "N": 0.099, "Br": 0.11}, "rms_displacement_along_one_axis_at_0_K_Å": {"Sr": 0.042, "N": 0.065, "Br": 0.048}, "rms_displacement_by_axis_at_298_K_Å": {"Sr": {"c": 0.09, "perpendicular to c": 0.092}, "N": {"c": 0.104, "perpendicular to c": 0.096}, "Br": {"c": 0.102, "perpendicular to c": 0.114}}}, "structure": {"cell": {"a": 3.932, "c": 21.985}, "sites": [["Sr", "6c", 0, 0, 0.2728], ["N", "3a", 0, 0, 0], ["Br", "3b", 0, 0, 0.5]], "relaxed_in": "r²SCAN", "starting_structure": "a measured one from the Crystallography Open Database"}, "ground_state": {"method": "r²SCAN", "program": "dft", "energy_above_hull_meV_per_atom": 0, "magnetic_order": "none"}, "notes_on_the_results": {"notes": ["The zone's boundary is listed only where a wave doubles the cell. The softest mode there has 94% of its kinetic energy on Sr, and moves the atoms mostly perpendicular to c. Sr moves furthest."]}, "run_times": {"this_property": ["r²SCAN single point, 19 runs: from 6 s (4 atoms, 256 k-points) to 26 s (8 atoms, 128 k-points) on 4 vCPUs (AMD EPYC), summing to 6.2 min.", "r²SCAN single point, 15 runs (16 atoms, 64 k-points): 11 to 21 s each on 16 vCPUs (AMD EPYC), summing to 3.5 min.", "r²SCAN DFPT permittivity and Born charges with their ground state (4 atoms, 196 k-points, further k-points of its own for the field's response): 16 s on 4 vCPUs (AMD EPYC).", "phonopy, phonon spectrum and thermal properties from given force constants (4 atoms): 2 s on 4 vCPUs (AMD EPYC).", "phonopy, phonon density of states from given force constants (4 atoms): 2 s on 4 vCPUs (AMD EPYC).", "phonopy, phonon dispersion from given force constants (4 atoms): 1 s on 4 vCPUs (AMD EPYC).", "Together these used 82 vCPU-minutes."]}}